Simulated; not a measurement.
{"property": "formation energy and charge levels of a defect in a 2D semiconductor or insulator", "host": "monolayer MoS₂ (2H) under 2% biaxial compression", "formula": "MoS2", "defect": "C on a site of S", "symbol": "C_S", "series": ["Atoms on a site of S, in monolayer MoS₂ under 2% biaxial compression, with what is put in changing", "C_S in monolayer MoS₂, with the biaxial strain changing"], "method": "Plane-wave PAW DFT in our DFT code, on a free-standing monolayer that repeats only in its plane, with no symmetry and no vibrations. r²SCAN+rVV10 made 66 rough relaxations in a cell of 48 sites at one k-point, from different sites, remade bonds, random moves and net spins, and from the lowest neutral shapes among 120 relaxations in the learned potential PET-MAD and in another. r²SCAN+rVV10 relaxed the lowest few at each charge in the main cell of 108 sites at Γ, and HSE06, which has no dispersion here, relaxed the lowest few of those, and each charge's shape at the next. r²SCAN+rVV10 also tried HSE06's lowest. rev-vdW-DF2 relaxed only r²SCAN+rVV10's lowest, or failing that HSE06's. Each of these three functionals has its own lattice, which is strained and held. Forces were brought under 0.025 eV/Å. The charges from −2 to +2 were tried. The screened hybrid is a single point on HSE06's structure. It is r²SCAN with a share of exact exchange that follows the sheet's calculated screening, from 6% at short range to 100% at long range. Spin–orbit coupling is only in the values that name it, which are single points with any moment along the normal. Each listed charge's lowest state in the main cell was tested by our DFT code's search for lower electronic states. A charged cell is corrected to a lone defect by our own form of the dielectric-slab correction (after Komsa and others, Phys. Rev. X 4, 031044), with r²SCAN+rVV10's static polarisabilities and the far atoms' potentials. VASP 6.6.1 repeated r²SCAN+rVV10's structures as single points.", "lab_check_and_known_error": "This kind missed its lab check for levels, sites and ionisation energies, and passed it for the type of doping. The levels were measured by tunnelling in Mo and W dichalcogenides on substrates, while these sheets are free, and are themselves uncertain by 0.1 to 0.35 eV. With spin–orbit shifts added, HSE06's one-electron levels missed 21 measured depths by 0.30 eV on average (14% of the gap, against a mark of 10%), mostly by being shallower, and ordered 87% of clearly different pairs rightly. Its charge transition levels missed 12 by 0.29 eV (15%), the screened hybrid's by 0.27 (14%), and both ordered only 55% rightly. HSE06 had the measured type of doping in 24 of 26 cases, and the site, shape or spin in 10 of 14, some of them measured on thicker crystals, and two hosts' ionisation energies missed by 3% on average. Before doubtful measurements were set aside those were 25 of 29, 10 of 15 and, for three hosts, 6%. No formation energy was checked against a measurement. In r²SCAN+rVV10, and mostly in Mo and W dichalcogenides, a cell about twice as large moved formation energies and levels by 0.02 eV on average (under 1% of the mean energy or gap), though a shallow carrier's can move by 0.2. In that functional VASP repeated 49 formation energies to 0.02 eV on average (0.7% of their mean size), and 99 levels to under 0.01 eV (0.3% of the gap). In 59 cases from across this kind, a search with three times the starts found an HSE06 state that was over 0.1 eV lower (4% of a typical gap) at 10 of 195 charges, by up to 0.85 eV, though at none in a Mo or W dichalcogenide.", "definitions": "A defect counts as named while its guests stay near their sites and no other atom leaves its own by most of a bond. Other defects of the same atoms, such as swaps, weren't searched in full. Charge transition levels are thermodynamic, between the lowest shapes and spins found at each charge, and include the weakly screened energy of charging a sheet in vacuum. Of the band gaps, only the screened hybrid's and G₀W₀'s have that energy too, so a level just beyond another method's edge (a negative depth) can be inside a free sheet's gap. The screened hybrid's depths can be a few tenths of an eV too large, as its gap is mostly wider than G₀W₀'s and lacks spin–orbit coupling. A substrate or a dielectric would narrow the gap, and make donors and acceptors shallower. A carrier spreads over the cell if its mean weight on the outer half of the atoms is over 60% of that on all. A charge that is only such a carrier isn't counted, and a method that doesn't hold a charge has no value for its levels. A defect that is positive at mid-gap acts as a donor, and one that is negative as an acceptor, while a neutral one may still be a deep trap. There two charges are given where a level lies within 0.1 eV, and a neutral defect's spread carrier counts as given up. The screening length is 2π times the in-plane polarisability. One-electron levels are Kohn–Sham eigenvalues above that method's valence band, aligned by the far atoms with no charge correction. They're among the ten bands on either side of the last filled one, less those that spread over the cell. Without spin or spin–orbit coupling each holds two electrons. HSE06's solid reservoirs have r²SCAN+rVV10's cells, which are scaled to its own minimum unless they hold layers, chains or molecules. In a limit that is rich in one of the host's elements, the monolayer sets the other's, and no further compound is considered. A method in which the monolayer is unstable against its elements has no such limits. Heights count from the bent sheet, and nearest atoms are in Å from the defect's middle, with z along the normal. Moments are Hirshfeld's. A small v is a vacancy.", "notes": ["At the charge +2, r²SCAN+rVV10 didn't hold a further hole at the defect.", "At the charge +1, HSE06 didn't hold a further hole at the defect."], "host_values": {"lattice_constants_Å": {"HSE06": [3.087], "r²SCAN+rVV10": [3.109], "rev-vdW-DF2": [3.107]}, "bonds_in_HSE06_Å": {"Mo–S": [2.37]}, "band_gap_eV": {"HSE06": 2.5, "screened hybrid": 3.01, "r²SCAN+rVV10": 2.03, "rev-vdW-DF2": 1.81, "r²SCAN+rVV10 with spin–orbit coupling": 1.92}, "valence_band_from_the_vacuum_eV": {"HSE06": -6.28, "screened hybrid": -6.58, "r²SCAN+rVV10": -6.1, "rev-vdW-DF2": -6.07, "r²SCAN+rVV10 with spin–orbit coupling": -6.03}, "static_screening_length_in_r²SCAN+rVV10_Å": 41.1, "formation_energy_eV_per_formula_unit": {"HSE06": -2.88, "r²SCAN+rVV10": -2.73, "rev-vdW-DF2": -2.64}}, "formation_energy_when_neutral_eV": {"from graphite and α-S": {"HSE06": 4.0, "r²SCAN+rVV10": 3.88, "rev-vdW-DF2": 3.73, "r²SCAN+rVV10 in VASP": 3.88}, "on the two limits": "They are lower bounds, since a guest's own compounds with the host's elements may form first, which can raise them by several eV.", "Mo-rich, with C from graphite": {"HSE06": 2.56, "r²SCAN+rVV10": 2.51, "rev-vdW-DF2": 2.41}, "S-rich, with C from graphite": {"HSE06": 4.0, "r²SCAN+rVV10": 3.88, "rev-vdW-DF2": 3.73}}, "charge_with_the_Fermi_level_at_mid_gap": {"HSE06": "0", "screened hybrid": "0", "r²SCAN+rVV10": "0", "rev-vdW-DF2": "0"}, "charges_stable_within_the_gap": {"HSE06": [0, -1], "screened hybrid": [0, -1]}, "charge_transition_levels": [{"transition": "(0/-1)", "from_the_vacuum_eV": {"HSE06": -4.88, "screened hybrid": -4.94, "r²SCAN+rVV10": -4.9, "rev-vdW-DF2": -4.86, "r²SCAN+rVV10 with spin–orbit coupling": -4.9, "r²SCAN+rVV10 in VASP": -4.91}, "above_the_valence_band_eV": {"HSE06": 1.41, "screened hybrid": 1.63, "r²SCAN+rVV10": 1.2, "rev-vdW-DF2": 1.21, "r²SCAN+rVV10 with spin–orbit coupling": 1.13}, "below_the_conduction_band_eV": {"HSE06": 1.09, "screened hybrid": 1.38, "r²SCAN+rVV10": 0.82, "rev-vdW-DF2": 0.6, "r²SCAN+rVV10 with spin–orbit coupling": 0.79}}, {"transition": "(-1/-2)", "from_the_vacuum_eV": {"HSE06": -3.41, "screened hybrid": -3.45, "r²SCAN+rVV10": -3.52, "rev-vdW-DF2": -3.67, "r²SCAN+rVV10 with spin–orbit coupling": -3.52, "r²SCAN+rVV10 in VASP": -3.53}, "above_the_valence_band_eV": {"HSE06": 2.87, "screened hybrid": 3.12, "r²SCAN+rVV10": 2.58, "rev-vdW-DF2": 2.39, "r²SCAN+rVV10 with spin–orbit coupling": 2.51}, "below_the_conduction_band_eV": {"HSE06": -0.37, "screened hybrid": -0.11, "r²SCAN+rVV10": -0.55, "rev-vdW-DF2": -0.58, "r²SCAN+rVV10 with spin–orbit coupling": -0.58}}], "agreement_of_the_methods": "HSE06, r²SCAN+rVV10 and rev-vdW-DF2 agree on the sign of the formation energy from the elements, and span 0.27 eV, or 7% of the largest. HSE06, screened hybrid, r²SCAN+rVV10 and rev-vdW-DF2 agree on its charge at mid-gap. From the vacuum, the 4 functionals' (0/-1) levels span 0.08 eV, or 3% of HSE06's gap. From the vacuum, the 4 functionals' (-1/-2) levels span 0.26 eV, or 10% of HSE06's gap.", "states": [{"charge": 0, "method": "HSE06", "net_spin_μB": 0, "structure": "One C lies 0.74 Å inwards from a site of S, with 3 Mo at 1.99 Å.", "Bader_charges_e": ["C -0.85"], "one_electron_levels_in_the_gap_eV": {"HSE06": ["1.48: empty, 37% on S, 32% on Mo, 31% on C"], "r²SCAN+rVV10 with spin–orbit coupling": ["0.96 (×2): empty"]}, "nearest_atoms": ["C 0.00 0.00 0.76", "Mo 0.00 -1.78 -0.12", "Mo -1.54 0.89 -0.12", "Mo 1.54 0.89 -0.12", "S 0.00 0.00 -1.75", "S -1.52 2.64 1.50", "S 1.52 -2.63 1.50", "S 3.04 -0.01 1.50", "S 1.52 2.64 1.50", "S -3.04 -0.01 1.50", "S -1.52 -2.63 1.50", "Mo 3.09 -1.79 -0.06", "Mo 0.00 3.57 -0.06", "Mo -3.09 -1.79 -0.06"]}, {"charge": -1, "method": "HSE06", "net_spin_μB": 1, "structure": "One C lies 0.58 Å inwards from a site of S, with 3 Mo at 2.02 Å.", "largest_moments_μB": ["C 0.51", "S 0.05"], "Bader_charges_e": ["C -0.91"], "one_electron_levels_in_the_gap_eV": {"HSE06": ["0.68: up, filled, 39% on Mo, 33% on S, 29% on C", "2.12: down, empty, 38% on S, 37% on Mo, 25% on C"], "r²SCAN+rVV10 with spin–orbit coupling": ["0.65: filled", "1.60: empty"]}, "charge_correction_eV": 0.8, "nearest_atoms": ["C 0.00 0.00 0.91", "Mo 1.50 0.87 -0.12", "Mo 0.00 -1.74 -0.12", "Mo -1.51 0.87 -0.12", "S 0.00 0.00 -1.78", "S -1.51 2.62 1.50", "S 1.51 -2.62 1.50", "S 3.02 0.00 1.50", "S 1.51 2.62 1.50", "S -3.02 0.00 1.50", "S -1.51 -2.62 1.50"]}, {"charge": -2, "method": "HSE06", "net_spin_μB": 0, "structure": "One C lies 0.54 Å inwards from a site of S, with 3 Mo at 2.00 Å.", "Bader_charges_e": ["C -1.00"], "one_electron_levels_in_the_gap_eV": {"HSE06": ["0.21 (×2): filled, 69% on Mo, 27% on S", "1.39: filled, 37% on Mo, 35% on S, 28% on C"], "r²SCAN+rVV10 with spin–orbit coupling": ["0.10 (×2): filled", "0.22 (×2): filled", "1.23 (×2): filled"]}, "charge_correction_eV": 3.21, "nearest_atoms": ["C 0.00 0.00 0.97", "Mo 1.46 0.84 -0.10", "Mo 0.00 -1.69 -0.10", "Mo -1.46 0.85 -0.10", "S 0.00 0.00 -1.81", "S -1.52 2.61 1.52", "S 1.50 -2.63 1.52", "S 3.03 0.01 1.52", "S 1.52 2.61 1.52", "S -3.02 0.01 1.51", "S -1.50 -2.63 1.51"]}], "run_times": ["r²SCAN+rVV10 single point in our DFT code (48 atoms): 12 s on 4 vCPUs (AMD EPYC).", "r²SCAN+rVV10 rough relaxations of the search, up to eight in turn, in our DFT code, 14 runs (48 atoms): 47 to 1,181 s each on 4 vCPUs (AMD EPYC, Intel Xeon).", "relaxations with a learned potential, and not DFT (48 atoms): 8 s on one shared H100.", "relaxations with the learned potential PET-MAD, and not DFT (48 atoms): 141 s on 16 vCPUs (AMD EPYC).", "r²SCAN+rVV10 single point in our DFT code, 5 runs (108 atoms): 25 to 90 s each on 16 vCPUs (AMD EPYC, AMD EPYC 9755, Intel Xeon).", "r²SCAN+rVV10 relaxation in our DFT code, 8 runs (108 atoms): 50 to 301 s each on 16 vCPUs (AMD EPYC, Intel Xeon).", "HSE06 single point in our DFT code (108 atoms): 11 s on one H200.", "HSE06 relaxation in our DFT code, 6 runs (108 atoms): 13 to 26 s each on one H100.", "HSE06 search for a lower electronic state in our DFT code, 3 runs (108 atoms): 24 to 49 s each on one H100.", "r²SCAN+rVV10 search for a lower electronic state in our DFT code, 3 runs (108 atoms): 203 to 553 s each on 16 vCPUs (AMD EPYC 9755, Intel Xeon).", "screened hybrid single point in our DFT code (108 atoms): 22 s on one H200.", "screened hybrid single point with a search for a lower electronic state in our DFT code, 3 runs (108 atoms): 31 to 62 s each on one H100.", "rev-vdW-DF2 single point in our DFT code (108 atoms): 20 s on 16 vCPUs (AMD EPYC).", "rev-vdW-DF2 relaxation with a search for a lower electronic state in our DFT code, 3 runs (108 atoms): 81 to 189 s each on 16 vCPUs (AMD EPYC, AMD EPYC 9755, Intel Xeon).", "r²SCAN+rVV10 spin–orbit single point in our DFT code (108 atoms): 13 s on one H200.", "r²SCAN+rVV10 spin–orbit single point with a search for a lower electronic state in our DFT code, 3 runs (108 atoms): 16 to 23 s each on one H100."]}